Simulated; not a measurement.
{"formula": "BaTiF6", "space_group": "R-3m", "property": "point defect", "of": {"defect": "F vacancy"}, "method": {"name": "HSE06 supercell at one k-point, with the atoms held where r²SCAN left them after a search in PBEsol, and corrected for its size", "program": "VASP 6.6.1, with our DFT code for the band gap and the permittivities, and pydefect 0.10.1 for the correction", "known_error": "Seven anion vacancies' levels were 0.5 eV from measured ones on average."}, "notes": ["Charges from +1 to −1 were calculated, in a supercell of 64 atoms whose images lie 9.8 Å apart. There, at one mean-value k-point, away from Γ, VASP relaxed four defect structures with PBEsol, and then, with r²SCAN, the best at each charge that the defect held. A relaxation stops, often at its first step in the second functional, once it is predicted to gain under 4 meV more in the first or 8 meV in the second, and that gain is counted. One that runs out of steps may have up to 50 meV left. The size correction (after Kumagai and Oba) uses a static permittivity of 9.7 to 12.2 by axis.", "The remaining notes are on the crystal's structure and ground state.", "The gap of a halide in r²SCAN is typically 25 to 35% too narrow, by our tests."], "caution": "Some of these results are doubtful; see the notes after them.", "values": {"host_band_gap_eV": 6.71, "stable_charges": [1, 0], "transition_levels": [{"charges": "+1/0", "above_valence_band_eV": 5.37, "below_conduction_band_eV": 1.35}]}, "structure": {"cell": {"a": 7.408, "c": 7.224}, "sites": [["Ba", "3a", 0, 0, 0], ["Ti", "3b", 0, 0, 0.5], ["F", "18h", 0.1163, 0.8837, 0.6562]], "relaxed_in": "r²SCAN", "starting_structure": "a calculated one from the Materials Project"}, "ground_state": {"method": "r²SCAN", "program": "our DFT code", "energy_above_hull_meV_per_atom": 0, "magnetic_order": "none"}, "notes_on_the_results": {"notes": ["VASP then ran HSE06 on two of the defect's structures and on the perfect cell, with the atoms held. Those are the states that were stable in r²SCAN or might become so, and the hybrid hasn't tested any other charge. The valence-band top is the perfect cell's highest level, moved by r²SCAN's step from its k-point to the true top, and the gap of 6.7 eV is HSE06's by our DFT code.", "As the Fermi level rises through the gap, the defect's charge goes from +1 to 0. (+1/0) lies 5.37 eV above the valence-band top and 1.35 eV below the conduction-band bottom. No negative state was found to be stable in the gap.", "Counting from the valence-band top, the study from r²SCAN's energies, in the same gap, has (+1/0) at 5.61 eV.", "At a charge of +1, its nearest Ti (at first 1.87 Å away) moves about 0.25 Å outwards. At a charge of 0, with one unpaired electron and 96% of the atoms' spin on one Ti, its nearest Ti (at first 1.87 Å away) moves about 0.2 Å outwards.", "HSE06 often makes so wide a gap too narrow, by a few tenths of an eV or, in the widest, by over 2 eV, so levels may lie further from one edge or both than is given, and one just inside the true gap may be missed."]}, "run_times": {"this_property": ["Our DFT code, r²SCAN single point (8 atoms, 100 k-points): 6 s on 4 vCPUs (AMD EPYC).", "Our DFT code, HSE06 single point with band energies (8 atoms, 54 k-points, bands at 1 k-point): 15 s on 16 vCPUs (AMD EPYC).", "Our DFT code, r²SCAN single point with band energies (8 atoms, 160 k-points, bands at 4 k-points): 6 s on 4 vCPUs (AMD EPYC).", "Our DFT code, r²SCAN DFPT Γ-point phonons, permittivity and Born charges with their ground state (8 atoms, 100 k-points, further k-points of its own for the field's response): 16 s on 16 vCPUs (AMD EPYC).", "pydefect, finite-size charge corrections, 5 runs: 2 to 3 s each on 4 vCPUs (AMD EPYC), summing to 12 s.", "Its runs, timed or not, include those on the perfect crystal, and the semilocal search for the defect's structures."]}}